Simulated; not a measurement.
{"formula": "TiV3S8", "space_group": "P6_3mc", "property": "Bader charges", "method": {"name": "r²SCAN, with Bader's analysis of the density", "program": "our DFT code", "known_error": "In our tests on over 100 crystals, our DFT code's and VASP's mean charges of an element differed by 0.01 e in the median, and by about 0.3 e at most, in perchlorates, where our DFT code's match a calculation with all the electrons."}, "notes": ["Sites are numbered by element in the order of the structure's list, and are given only where an element's atoms differ by 0.05 e or more.", "A Bader charge is not an oxidation state: in a salt it's usually smaller, and in an alloy it also counts how the atoms share the space.", "Our own script averages the atoms' charges, and gives any maximum of the density on a bond between two like atoms of a non-metal or metalloid to those atoms.", "Electrons between the atoms, as in an electride, count as an atom's unless the density has a maximum there.", "The remaining notes are on the crystal's structure and ground state.", "r²SCAN can give a metal moments that are too large, or that the real one lacks, and can choose the wrong order."], "caution": "The crystal's structure or ground state is in some doubt; see the notes after the results.", "structure": {"cell": {"a": 6.759, "c": 11.143}, "sites": [["Ti", "2b", "1/3", "2/3", 0], ["V", "6c", 0.1798, 0.8202, 0.2496], ["S", "2a", 0, 0, 0.1438], ["S", "2b", "1/3", "2/3", 0.3819], ["S", "6c", 0.1676, 0.8324, 0.8584], ["S", "6c", 0.5015, 0.4985, 0.6187]], "relaxed_in": "r²SCAN", "starting_structure": "a calculated one from the Alexandria database"}, "values": {"mean_charges_e": {"Ti": 1.84, "V": 1.6, "S": -0.83}, "charges_of_unlike_sites_e": {"S1": -0.78, "S2": -0.84, "S3": -0.82, "S4": -0.85}, "mean_basin_volumes_Å3": {"Ti": 8.8, "V": 8.8, "S": 23.1}}, "ground_state": {"method": "r²SCAN", "program": "our DFT code", "energy_above_hull_meV_per_atom": 83, "magnetic_order": "ferromagnetic", "kind_of_order_is_decided_in_this_method": false}, "notes_on_the_results": {"notes": ["The remaining notes are on the crystal's structure and ground state.", "Started from a learned potential's guess instead, DFT relaxes the crystal into another form, with space group P6_3mc and 18.44 Å³ per atom, which is 13 meV per atom lower, and which the energy above the hull doesn't count.", "The magnetic order is undecided, since the lowest states are too close to rank with confidence.", "The ground state's bands, in r²SCAN, touch or overlap only slightly, and that functional can close a real gap."]}, "run_times": {"this_property": ["Our DFT code, r²SCAN single point with Bader charges (24 atoms, 384 k-points, spin-polarised): 1.8 min on 16 vCPUs (Intel Xeon)."]}}